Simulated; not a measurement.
{"formula": "NaBF4", "space_group": "Cmcm", "property": "relaxed structure and ground state", "method": {"name": "BLYP", "program": "dft", "in_general": "The crystal is relaxed with density functional theory in a plane-wave PAW code, using BLYP, a GGA functional, with spin. DFT starts from a learned potential's guess (PET-MAD or PET-OMat) where that lies near the starting structure, and from the starting structure too where the guess goes far. A few collinear magnetic orders are tried wherever a moment survives, and the relaxation keeps the starting symmetry unless such an order lowers it. All this is at 0 K, for perfectly ordered crystals, without zero-point energy, spin–orbit coupling, a Hubbard U or long-range dispersion forces."}, "structure": {"cell": {"a": 6.997, "b": 6.431, "c": 6.961}, "sites": [["Na", "4c", 0, 0.1537, 0.25], ["B", "4c", 0, 0.664, 0.25], ["F", "8f", 0, 0.2057, 0.585], ["F", "8g", 0.1647, 0.5362, 0.25]], "relaxed_in": "BLYP", "starting_structure": "a measured one from the Crystallography Open Database", "before_relaxation": {"space_group": "Cmcm", "cell": {"a": 6.837, "b": 6.262, "c": 6.792}, "sites": [["Na", "4c", 0, 0.1552, 0.25], ["B", "4c", 0, 0.6608, 0.25], ["F", "8f", 0, 0.208, 0.5846], ["F", "8g", 0.1644, 0.5312, 0.25]]}}, "values": {"volume_Å3_per_atom": 13.05, "density_g_per_cm3": 2.33, "formation_energy_eV_per_atom": -3.034, "band_gap_eV": 7.69, "least_direct_gap_eV": 7.89, "magnetic_order": "none"}, "measured": ["Measured at an unlisted temperature: a = 6.837 Å, b = 6.262 Å and c = 6.792 Å (Brunton, Acta Crystallographica B, 1968; COD 9007507). The relaxed volume is 7.7% larger. In the measured cell, the relaxed fractional coordinates put every atom within 0.04 Å of its measured place."], "notes_on_the_results": {"notes": ["Relaxed NaBF₄: space group Cmcm, 12 atoms in the primitive cell, 13.05 Å³ per atom, 2.33 g/cm³", "Neighbours: Na has 8 F at 2.36 to 2.72 Å. B has 4 F at 1.42 Å. F1 has 1 B at 1.42 Å and 2 Na at 2.36 and 2.58 Å. F2 has 1 B at 1.42 Å and 2 Na at 2.46 and 2.72 Å.", "Formation energy: −3.034 eV per atom, from bcc Na (space group Im-3m), α-rhombohedral B (space group R-3m) and F₂ molecules.", "Magnetism: no moments survive from a start with parallel spins.", "Band gap (BLYP): 7.69 eV, indirect, from the zone-boundary point k = (1, 0, 0) to Γ. The least direct gap is 7.89 eV, at Γ. Here k is in the reciprocal axes of the conventional cell."]}, "run_times": {"this_calculation": ["BLYP single point, 2 runs (12 atoms): 6 s (72 k-points, spin-polarised) and 9 s (256 k-points) on 4 vCPUs.", "BLYP relaxation (12 atoms, 72 k-points, 8 steps): 6 s on 4 vCPUs (AMD EPYC).", "BLYP single point with band energies, 2 runs (12 atoms, 72 k-points): 5 s (bands at 91 k-points) and 5 s (bands at 8 k-points) on 4 vCPUs.", "Together these used 2.1 vCPU-minutes."]}}